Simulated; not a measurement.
{"formula": "YVO4", "space_group": "P4/nbm", "property": "Bader charges", "method": {"name": "r²SCAN, with Bader's analysis of the density", "program": "our DFT code", "known_error": "In our tests on over 100 crystals, our DFT code's and VASP's mean charges of an element differed by 0.01 e in the median, and by about 0.3 e at most, in perchlorates, where our DFT code's match a calculation with all the electrons."}, "notes": ["A Bader charge is not an oxidation state: in a salt it's usually smaller, and in an alloy it also counts how the atoms share the space.", "Our own script averages the atoms' charges, and gives any maximum of the density on a bond between two like atoms of a non-metal or metalloid to those atoms.", "The remaining notes are on the crystal's structure and ground state.", "In our tests on thirteen oxides of pentavalent V, the gap in r²SCAN was from 13% narrower than the measured one to 30% wider, and more often wider."], "values": {"mean_charges_e": {"Y": 2.32, "V": 2.31, "O": -1.16}, "mean_basin_volumes_Å3": {"Y": 12.1, "V": 6.8, "O": 12.8}}, "structure": {"origin_choice": 2, "cell": {"a": 5.442, "c": 4.735}, "sites": [["Y", "2a", 0.25, 0.25, 0], ["V", "2d", 0.75, 0.25, 0.5], ["O", "8m", 0.0795, 0.9205, 0.2618]], "relaxed_in": "r²SCAN", "starting_structure": "a calculated one from the Open Quantum Materials Database"}, "ground_state": {"method": "r²SCAN", "program": "our DFT code", "energy_above_hull_meV_per_atom": 77, "magnetic_order": "none"}, "notes_on_the_results": {"notes": ["The remaining notes are on the crystal's structure and ground state.", "The crystal's relaxation began in space group P2/c with 12 atoms in the primitive cell, and ended within 0.03 Å of the higher symmetry of space group P4/nbm.", "The crystal lies 77 meV per atom above another structure of this formula, a measured one (COD 9009764) in space group I4_1/amd."]}, "run_times": {"this_property": ["Our DFT code, r²SCAN single point with Bader charges (12 atoms, 250 k-points): 11 s on 4 vCPUs (AMD EPYC)."]}}